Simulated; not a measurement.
{"formula": "C14H15ClO2S", "space_group": "P-1", "property": "relaxed structure and formation energy", "method": {"name": "r²SCAN+rVV10", "program": "dft", "known_error": "On molecular and organic crystals with hydrogen in our tests, none with a Hubbard U, it put 14 formation energies 0.1 eV per atom below their measured enthalpies, and made volumes 5% too small, on average. Its competing phases and elements may have used any of our builds. Put on one zero, their energies agreed within 0.13 meV per atom in nine of ten, but about one magnetic run in fifty ended in another state."}, "notes": ["The hull is built from a list of measured and predicted phases of these elements, in the same method. Most of those were relaxed by a learned potential and then loosely by DFT, which in a few left the potential's cell as it was.", "The formation energy leaves out zero-point energy, which matters with so much hydrogen.", "The cohesive energy is relative to free atoms, and not to free molecules.", "An organic compound can lie far above the hull and still keep, since its bonds change only over high barriers.", "The groups are judged by their atoms' distances, and leave out bonds to metals.", "A label such as C1 counts that element's sites, in the structure's order.", "The formation energy is relative to graphite, H₂ molecules, O₂ molecules, orthorhombic S₈ and Cl₂ molecules.", "Our list of phases has no other structure of this formula, so none was compared.", "In a crystal of molecules, the gap in r²SCAN+rVV10 was typically 35 to 45% narrower than by G₀W₀ in our tests."], "structure": {"cell": {"a": 6.262, "b": 8.873, "c": 11.757, "alpha": 74.26, "beta": 77.9, "gamma": 88.01}, "sites": [["C", "2i", 0.0077, 0.2597, 0.3849], ["C", "2i", 0.0261, 0.921, 0.8516], ["C", "2i", 0.0511, 0.4349, 0.3248], ["C", "2i", 0.0587, 0.9399, 0.1301], ["C", "2i", 0.0577, 0.2032, 0.8253], ["C", "2i", 0.09, 0.6856, 0.134], ["C", "2i", 0.123, 0.2301, 0.4911], ["C", "2i", 0.2384, 0.9269, 0.785], ["C", "2i", 0.2721, 0.2085, 0.7603], ["C", "2i", 0.2776, 0.7661, 0.068], ["C", "2i", 0.2794, 0.4708, 0.343], ["C", "2i", 0.3381, 0.3236, 0.4354], ["C", "2i", 0.3563, 0.0687, 0.7414], ["C", "2i", 0.481, 0.7178, -0.0002], ["H", "2i", 0.0264, 0.276, 0.5628], ["H", "2i", 0.0651, 0.1889, 0.1111], ["H", "2i", 0.0759, 0.4954, 0.6356], ["H", "2i", 0.0863, 0.192, 0.323], ["H", "2i", 0.1659, 0.7718, 0.5892], ["H", "2i", 0.1467, 0.1058, 0.5308], ["H", "2i", 0.2745, 0.576, 0.3747], ["H", "2i", 0.3114, 0.8201, 0.7693], ["H", "2i", 0.3688, 0.3161, 0.7268], ["H", "2i", 0.4011, 0.4936, 0.2581], ["H", "2i", 0.4146, 0.3527, 0.5024], ["H", "2i", 0.4011, 0.3283, 0.9432], ["H", "2i", 0.4428, 0.6265, 0.9605], ["H", "2i", 0.4545, 0.2543, 0.3888], ["H", "2i", 0.4442, 0.1816, 0.0723], ["O", "2i", 0.1833, 0.5441, 0.8454], ["O", "2i", 0.2623, 0.9206, 0.0664], ["S", "2i", 0.0469, 0.4828, 0.1643], ["Cl", "2i", 0.3773, 0.9301, 0.3408]], "relaxed_in": "r²SCAN+rVV10", "before_relaxation": {"source": "a measured one from the Crystallography Open Database", "space_group": "P-1", "cell": {"a": 6.334, "b": 8.945, "c": 12.116, "alpha": 73.61, "beta": 78.11, "gamma": 88.09}, "sites": [["C", "2i", 0.0124, 0.2592, 0.383], ["C", "2i", 0.0269, 0.9253, 0.8514], ["C", "2i", 0.0529, 0.434, 0.3235], ["C", "2i", 0.0555, 0.9364, 0.1319], ["C", "2i", 0.0584, 0.2048, 0.8236], ["C", "2i", 0.0877, 0.6842, 0.1373], ["C", "2i", 0.1261, 0.231, 0.4857], ["C", "2i", 0.2343, 0.9315, 0.7862], ["C", "2i", 0.2684, 0.2107, 0.7593], ["C", "2i", 0.2711, 0.7639, 0.0726], ["C", "2i", 0.2777, 0.4701, 0.3407], ["C", "2i", 0.334, 0.328, 0.4331], ["C", "2i", 0.3508, 0.0724, 0.7422], ["C", "2i", 0.4743, 0.7169, 0.0078], ["H", "2i", 0.0381, 0.2664, 0.5508], ["H", "2i", 0.055, 0.1697, 0.1167], ["H", "2i", 0.0579, 0.5056, 0.6366], ["H", "2i", 0.0756, 0.197, 0.329], ["H", "2i", 0.144, 0.7665, 0.5894], ["H", "2i", 0.1567, 0.1192, 0.5155], ["H", "2i", 0.275, 0.5646, 0.3681], ["H", "2i", 0.2976, 0.8394, 0.7714], ["H", "2i", 0.3512, 0.3054, 0.7287], ["H", "2i", 0.385, 0.4874, 0.266], ["H", "2i", 0.3871, 0.3603, 0.4945], ["H", "2i", 0.4293, 0.3252, 0.9378], ["H", "2i", 0.4426, 0.637, 0.9719], ["H", "2i", 0.4472, 0.2676, 0.3965], ["H", "2i", 0.4557, 0.1921, 0.0539], ["O", "2i", 0.1818, 0.545, 0.839], ["O", "2i", 0.257, 0.9184, 0.0691], ["S", "2i", 0.0452, 0.4821, 0.1688], ["Cl", "2i", 0.3871, 0.926, 0.3378]]}}, "values": {"formation_energy_eV_per_atom": -0.15, "energy_above_hull_meV_per_atom": 193, "cohesive_energy_eV_per_atom": 4.79, "band_gap_eV": 3.55, "gap_is_direct": false, "least_direct_gap_eV": 3.58, "density_g_per_cm3": 1.53, "volume_Å3_per_atom": 9.31, "magnetic_order": "none", "covalent_groups_of_non_metals_per_formula_unit": {"C14H15ClO2S": 1}, "dimensions_of_bonding": 0, "is_polar": false, "nearest_neighbours_Å": {"C–H": 1.08, "C–C": 1.37, "C–O": 1.37, "O–S": 1.5, "C–Cl": 1.74}, "neighbours": {"C1, C7, C11 and C12": "2 H at 1.09 to 1.10 Å (107 to 108° apart) and 2 C at 1.53 to 1.55 Å (C–C–C 103 to 106°)", "C2, C8 and C9": "1 H at 1.08 Å and 2 C at 1.38 to 1.40 Å (C–C–C 117 to 120°)", "C3": "1 H at 1.10 Å, 2 C at 1.53 and 1.55 Å (C–C–C 106°) and 1 S at 1.82 Å", "C4 and C10": "1 O at 1.37 Å and 2 C at 1.37 to 1.47 Å", "C5": "3 C (1 at 1.39, 1 at 1.40 and 1 at 1.44 Å)", "C6": "2 C at 1.37 and 1.44 Å (107° apart) and 1 S at 1.76 Å", "C13": "2 C at 1.39 and 1.40 Å (123° apart) and 1 Cl at 1.74 Å", "C14": "3 H (2 at 1.09 and 1 at 1.10 Å) and 1 C at 1.47 Å", "H1, H2, H3, H4, H5, H6, H7, H8, H9, H10, H11, H12, H13, H14 and H15": "1 C at 1.08 to 1.10 Å", "O1": "1 S at 1.50 Å", "O2": "2 C at 1.37 Å (107° apart)", "S": "1 O at 1.50 Å and 2 C at 1.76 and 1.82 Å", "Cl": "1 C at 1.74 Å"}, "lowest_mixture_of_other_formulas": [{"formula": "CH4", "space_group": "I-43m", "share_of_atoms": 0.379, "formation_energy_eV_per_atom": -0.258, "structure_is_from": "the Materials Project"}, {"formula": "C", "share_of_atoms": 0.348}, {"formula": "(H3O)Cl·2H2O", "space_group": "Cc", "share_of_atoms": 0.167, "formation_energy_eV_per_atom": -1.036, "structure_is_from": "the Materials Project"}, {"formula": "(H3O)Cl", "space_group": "R3m", "share_of_atoms": 0.076, "formation_energy_eV_per_atom": -0.969, "structure_is_from": "the Materials Project"}, {"formula": "S", "share_of_atoms": 0.03}], "energy_above_that_mixture_meV_per_atom": 193}, "measured": ["Measured at 173 K: a = 6.334 Å, b = 8.945 Å, c = 12.116 Å, α = 73.61°, β = 78.11° and γ = 88.09° (Seo et al., Acta Crystallographica E, 2011; COD 2230955). The relaxed volume is 4.6% smaller. In the measured cell, the relaxed fractional coordinates put every atom but H within 0.10 Å of its measured place, and every H within 0.22 Å. A measured place of H is often rough, above all where it was found with X-rays, which hardly see H and put it too near the atom that it is bonded to."], "notes_on_the_results": {"notes": ["DFT reaches this structure both by itself and after a learned potential has taken the relaxation's first steps. No distortion of lower symmetry was looked for, except any that an order of spins or orbitals brings, so the crystal may be unstable against one.", "The strongest bonds, judged by their lengths, form separate C₁₄H₁₅O₂SCl groups, and the shortest contact between those is H–H at 2.32 Å. Between atoms other than H it is C–O at 3.18 Å.", "No moments survive from a start with parallel spins.", "The band gap is indirect, from the zone-boundary point k = (0, 0.5, 0.5) to the zone-boundary point k = (0.5, −0.5, 0). The least direct gap lies at the zone-boundary point k = (0.5, −0.5, 0). Here k is in the reciprocal axes of the conventional cell."]}, "run_times": {"relaxation_and_ground_state": ["The learned potential PET-MAD, first guess at the structure, which DFT may not use (66 atoms): 37 s on 4 vCPUs (Intel Xeon).", "r²SCAN+rVV10 single point, 2 runs (66 atoms, 16 k-points, spin-polarised): 16 to 37 s each on 16 vCPUs.", "r²SCAN+rVV10 relaxation, 3 runs (66 atoms): from 17 s (12 k-points, 13 steps) to 34 s (16 k-points, 14 steps) on 16 vCPUs (AMD EPYC), summing to 79 s.", "r²SCAN+rVV10 single point with band energies, 2 runs (66 atoms, 16 k-points): 20 s (bands at 45 k-points) and 27 s (bands at 82 k-points) on 16 vCPUs (AMD EPYC).", "Together these used 50 vCPU-minutes."]}}